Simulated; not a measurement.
{"formula": "Li3PS4", "space_group": "Pmn2_1", "property": "spin–orbit splittings at the band edges", "method": {"name": "r²SCAN with spin–orbit coupling", "program": "dft", "known_error": "In our tests on 11 semiconductors with no atom heavier than tellurium, r²SCAN's split-off energies were typically 5% under the measured ones (in Carrier and Wei, arXiv:cond-mat/0403409), while its gaps are usually too narrow, and its spin splittings have had only one test against measurement (Sakano et al., arXiv:1205.3005)."}, "notes": ["The bands, and so the gap, were made self-consistent with spin–orbit coupling, with no atom moved.", "Coordinates of k are in the reciprocal axes of the conventional cell.", "The remaining notes are on the crystal's structure and ground state.", "The gap in r²SCAN is typically 20 to 30% too narrow, by our tests."], "structure": {"cell": {"a": 7.732, "b": 6.578, "c": 6.188}, "sites": [["Li", "2a", 0, 0.1467, 0], ["Li", "4b", 0.2435, 0.3162, 0.4904], ["P", "2a", 0, 0.8181, 0.4898], ["S", "2a", 0, 0.1117, 0.6001], ["S", "2a", 0, 0.8096, 0.1583], ["S", "4b", 0.2177, 0.6727, 0.5993]], "relaxed_in": "r²SCAN", "starting_structure": "a calculated one from the Materials Cloud three-dimensional crystals database, as copied in the data set Massive Atomic Diversity"}, "values": {"r²SCAN_gap_without_the_coupling_eV": 3.17, "r²SCAN_gap_with_the_coupling_eV": 3.17, "valence_top_at": "zone-boundary point k = (0, 0.5, 0)", "conduction_bottom_at": "near k = (0, 0.5, 0.17)", "valence_spin_splitting_meV": 0, "valence_spin_splitting_coefficient_α_eV_Å": "under 0.05", "conduction_spin_splitting_meV": 0}, "ground_state": {"method": "r²SCAN", "program": "dft", "energy_above_hull_meV_per_atom": 0, "magnetic_order": "none"}, "notes_on_the_results": {"notes": ["Without the coupling, neither edge is a threefold level that lies clear of the other bands, so no split-off energy is given.", "Spins at the valence edge: the band's two branches lie within 1 meV of each other. Near the zone-boundary point k = (0, 0.5, 0) they have no splitting that is linear in k, or one with a coefficient under 0.05 eV Å.", "Spins at the conduction edge: the band's two branches lie within 1 meV of each other. The edge lies 0.169 Å⁻¹ from the zone-boundary point k = (0, 0.5, 0), where time reversal makes them meet, and 4.5 meV lower than the band there. That is more than the splitting, so the edge has been moved by something else, and no linear coefficient describes it."]}, "run_times": {"this_property": ["r²SCAN+SOC single point with band energies (16 atoms, 36 k-points, with a search for the band edges over many further k-points): 42 s on 16 vCPUs (AMD EPYC)."]}}